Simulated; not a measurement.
{"formula": "Ca2MnO4", "space_group": "I4_1/acd", "property": "dielectric response", "method": {"name": "r²SCAN+U (U = 1.7 eV on Mn) finite displacements for the vibrations and the Born charges, by forces and Berry phases, and HSE06 perturbation theory for the electronic permittivity, at 0 K, in its magnetic order", "program": "dft", "known_error": "In our tests of this method on magnetic insulators in which HSE06 gave a value, most of them with a U, the electronic permittivity was typically 5% from the measured one (12 crystals, whose mean errors reached 10%), and the static one typically 7% (15, many measured at room temperature, whose mean errors reached 21%)."}, "notes": ["Perturbation theory here doesn't take r²SCAN with spin, so the electronic permittivity is HSE06's, on the same structure.", "The indices and the reflectance, at normal incidence, hold well below the gap and above the vibrations, and the polarisability is by Clausius and Mossotti's relation. A single permittivity is a mean over directions, and the single index and the reflectance follow from the mean electronic permittivity. The principal indices are listed lowest first, and the birefringence is their spread.", "Tensors have x along a and y in the plane of a and b, and a Born tensor is that of the atom at its site's listed position, with a row for each direction of the field. An element's sites are numbered in the structure's order.", "The listed frequencies are harmonic, at Γ and transverse, with each degenerate set given once. Stability away from Γ wasn't calculated.", "The remaining notes are on the crystal's structure and ground state.", "In our tests on oxides, the gap in r²SCAN with a U missed measured ones by 0.5 eV on average, and was about as often too wide as too narrow.", "r²SCAN+U can choose the wrong magnetic order, or give one to a crystal that really has none."], "structure": {"origin_choice": 2, "cell": {"a": 5.169, "c": 24.134}, "sites": [["Ca", "16d", 0, 0.25, 0.0507], ["Mn", "8a", 0, 0.25, 0.375], ["O", "16d", 0, 0.25, 0.2945], ["O", "16f", 0.2053, 0.4553, 0.125]], "relaxed_in": "r²SCAN+U (U = 1.7 eV on Mn)", "starting_structure": "a calculated one from the Materials Project"}, "values": {"static_permittivity": 21.6, "electronic_permittivity": 4.91, "ionic_permittivity": 16.7, "refractive_index": 2.22, "principal_refractive_indices": [2.185, 2.231, 2.231], "birefringence": 0.046, "reflectance_below_the_gap": 0.143, "electronic_polarisability_Å3_per_formula_unit": 10.9, "static_permittivity_tensor": [[25.5, 0, 0], [0, 25.5, 0], [0, 0, 13.8]], "electronic_permittivity_tensor": [[4.98, 0, 0], [0, 4.98, 0], [0, 0, 4.77]], "born_charges_e": [{"site": "Ca", "mean": 2.47, "tensor": [[2.32, 0.13, 0], [0.12, 2.32, 0], [0, 0, 2.78]]}, {"site": "Mn", "mean": 5.37, "tensor": [[6.12, 0.8, 0], [-0.8, 6.12, 0], [0, 0, 3.87]]}, {"site": "O1", "mean": -2.35, "tensor": [[-1.78, -0.04, 0], [0.05, -1.78, 0], [0, 0, -3.49]]}, {"site": "O2", "mean": -2.81, "tensor": [[-3.6, 1.87, 0], [1.87, -3.6, 0], [0, 0, -1.23]]}], "infrared_active_frequencies_cm-1": [73, 131, 148, 197, 244, 259, 284, 296, 314, 381, 412, 434, 482, 507, 616, 694], "permittivity_that_each_adds": [0.05, 1.03, 4.19, 2.44, 0.05, 0.01, 0.03, 0.64, 0.68, 3.62, 2.11, 0.01, 0.01, 0.27, 1.54, 0.0], "other_optical_frequencies_cm-1": [90, 100, 141, 158, 191, 196, 201, 208, 208, 214, 247, 252, 252, 283, 288, 288, 306, 327, 327, 328, 345, 382, 384, 385, 435, 470, 470, 482, 483, 510, 510, 510, 510, 579, 617, 625, 645, 694, 838, 838], "highest_polar_longitudinal_frequency_cm-1": 829}, "ground_state": {"method": "r²SCAN+U", "program": "dft", "energy_above_hull_meV_per_atom": 0, "magnetic_order": "antiferromagnetic"}, "notes_on_the_results": {"notes": ["Of the 16.7 that the ions add to the mean permittivity, 4.19 comes from the vibration at 148 cm⁻¹ (kinetic energy 77% Ca and 17% O), 3.62 from that at 381 cm⁻¹ (62% O and 33% Mn) and 2.44 from that at 197 cm⁻¹ (63% Ca, 27% O and 10% Mn). The lowest vibration that adds 0.1 or more is at 131 cm⁻¹ (80% Ca and 19% O), and adds 1.03. The polar vibrations' mean frequency, weighted by what each adds and taken over inverse squares, is 212 cm⁻¹.", "The lowest optical vibration's kinetic energy is 54% Ca and 46% O, and the highest one's 100% O.", "The structure's symmetry forbids piezoelectricity.", "For comparison, the crystal was relaxed again and calculated wholly in PBEsol, with a U of 3.9 eV on Mn. Its volume there is 0.9% smaller. That gives a mean electronic permittivity of 6.09 and a static one of 23.6, with the lowest vibration at 56 cm⁻¹. That relaxation, and any run in PBEsol with phonons or Berry phases, count in this record's times, but not in its values."]}, "run_times": {"this_property": ["r²SCAN+U finite-difference Γ-point phonons with their ground state (28 atoms, 64 k-points, spin-polarised): 22 min on 16 vCPUs (AMD EPYC).", "r²SCAN+U single point with Berry-phase polarisation, 12 runs (28 atoms, 6×6×6 k-mesh, spin-polarised): 2.8 to 8.2 min each on 16 vCPUs (AMD EPYC), summing to 77 min.", "HSE06 single point (28 atoms, 25 k-points, spin-polarised): 51 s on 16 vCPUs (AMD EPYC).", "HSE06 DFPT permittivity and Born charges with their ground state (28 atoms, 25 k-points, spin-polarised): 34 min on 32 vCPUs (AMD EPYC).", "PBEsol+U single point (28 atoms, 49 k-points, spin-polarised): 21 s on 4 vCPUs (AMD EPYC).", "PBEsol+U single point (28 atoms, 147 k-points, spin-polarised): 11 s on 16 vCPUs (AMD EPYC).", "PBEsol+U relaxation (28 atoms, 49 k-points, spin-polarised, 6 steps): 17 s on 16 vCPUs (AMD EPYC).", "PBEsol+U single point with band energies, 2 runs (28 atoms, 147 k-points, spin-polarised): 25 s (bands at 32 k-points) and 26 s (bands at 66 k-points) on 16 vCPUs (AMD EPYC).", "PBEsol+U DFPT Γ-point phonons, permittivity and Born charges with their ground state (28 atoms, 72 k-points, 256-point k-mesh for the field's response in a reduced basis, spin-polarised): 62 min on 32 vCPUs (AMD EPYC).", "Together these used 78 vCPU-hours."]}}